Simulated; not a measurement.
{"formula": "La8CO4N3", "space_group": "R-3m", "property": "optical response and colour of a metal", "method": {"name": "r²SCAN", "program": "dft", "known_error": "In our tests on 21 metals, its reflectance near 633 nm missed the measured one by 4 percentage points in the median, but by 19 to 28 in copper, TiN and AuAl₂, and in an earlier test by 38 in VN."}, "notes": ["The spectrum is that of independent particles, without local fields or spin–orbit coupling. The free electrons' damping isn't calculated, but taken as 0.1 eV. The transitions between bands are smeared by 0.1 eV, and their lifetimes, which would smooth peaks and dips, are left out.", "A reflectance is a flat surface's at normal incidence, and the colour is that of its mirror reflection in daylight. They and ε are means over polarisations. The film is free-standing and has that mean ε, and the sunlight is AM1.5G. The sphere is far smaller than the wavelength, and a value for a range is a mean over photon energy. The dip is the lowest clear local minimum from 390 to 750 nm, and its place is only rough.", "r²SCAN misplaces the f levels of La, so the transitions from or to them are unreliable.", "The lowest plasmon is taken as the first energy at which ε₁ rises through zero with an ε₂ under 2, or under 5 if that zero is sharp. The strongest peak of energy loss can lie far higher. Over 8 eV ε₁ often grazes zero, so the plasmon can be many eV wide, and another zero could have counted. Its energy hasn't been tested against measurement."], "values": {"unscreened_plasma_energy_of_free_electrons_eV": 4.56, "polarisation_of_plasmon_and_onset": "none, as they are those of the mean ε", "lowest_plasmon_eV": 12.02, "interband_onset_eV": null, "reflectance_percent": {"450 nm": 14, "550 nm": 9, "633 nm": 13, "650 nm": 16}, "permittivity_at_633_nm": {"ε1": 0.81, "ε2": 2.0}, "dip_in_reflectance": {"wavelength_nm": 560, "reflectance_percent": 9}, "interband_ε2": {"0.5 eV": 1.1, "0.75 eV": 0.45, "1 eV": 0.32, "1.25 eV": 0.45, "1.5 eV": 1.7, "2 eV": 1.7, "3 eV": 2.3, "5 eV": 3.2}, "colour_CIELAB": {"L*": 38, "a*": 9, "b*": -9, "C*": 13}, "sunlight_absorbed_by_an_opaque_piece_percent": 57, "daylight_through_a_10_nm_film_percent": 82, "width_of_hyperbolic_range_eV": 0.0, "absorption_of_a_small_sphere_in_water_um2_per_um3": {"400 to 700 nm": 13, "700 to 1350 nm": 30}, "mean_interband_ε2_from_800_to_2500_nm": 0.67}, "structure": {"cell": {"a": 7.437, "c": 18.157}, "sites": [["La", "6c", 0, 0, 0.2524], ["La", "18h", 0.1671, 0.8329, 0.0821], ["C", "3a", 0, 0, 0], ["O", "3b", 0, 0, 0.5], ["O", "9d", 0.5, 0, 0.5], ["N", "9e", 0.5, 0, 0]], "relaxed_in": "r²SCAN", "starting_structure": "a guess, made by putting other elements into another crystal's structure, and relaxing or resizing it with learned potentials"}, "ground_state": {"method": "r²SCAN", "program": "dft", "energy_above_hull_meV_per_atom": 6, "magnetic_order": "none"}, "notes_on_the_results": {"notes": ["The free electrons' plasma energy is 4.56 eV (4.6 across c and 4.5 along c). The mean ε₁ first rises through zero at 1.81 eV, but with an ε₂ of 2.3 that is too damped to count as a plasmon. With such a loss a zero counts only if its width is under a fifth of its energy, and this one's width is 0.87 eV. The lowest zero that is sharp, or has little loss, is the plasmon at 12.02 eV.", "Up to 8 eV, the mean ε₂ of the transitions between bands has local peaks of 2.0 at 1.7 eV, 3.4 at 3.7 eV, 6.4 at 5.7 eV and 8.1 at 7.2 eV. It is already over 1 at 0.3 eV, the lowest energy that is looked at, so no onset is given. But it falls under 1 higher up. Counting only energies below 5 eV, it stays there longest from 0.53 eV, and that stretch ends at 1.38 eV. A clear window, in which it stays under 1 just above the plasmon, is looked for only where the plasmon lies under 5 eV.", "Between 0.5 and 5 eV, a small sphere of it in water absorbs with its most prominent peak at 1.37 eV, where its cross-section for each volume is 83 μm² per μm³ and ε is −3.7 + 1.7i. The sphere's plasmon needs ε₁ near −3.5 and a small ε₂."]}, "run_times": {"this_property": ["r²SCAN single point with independent-particle optics (16 atoms, 6×6×6 k-mesh, 248 bands, k·p interpolation between the k-points): 4.4 min on 4 vCPUs (AMD EPYC)."]}}